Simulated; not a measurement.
{"formula": "Tl2UO2(TeO3)2", "space_group": "P2_1/c", "property": "effective masses", "method": {"name": "r²SCAN+rVV10 without spin–orbit coupling or phonons, as the bare bands' conductivity masses, averaged over each edge's carriers at 300 K", "program": "The DFT code and BoltzTraP2 26.3.1"}, "notes": ["A carrier's mass is the harmonic mean over directions.", "The distance to the next band is the least at one k-point, among the states within 0.1 eV of the edge.", "A density-of-states mass gives the effective density of states at 300 K, and can lie under the conductivity mass where a band isn't parabolic.", "Values are capped at 50 mₑ. A heavier mass is only rough, and the interpolation's noise can make it far too light.", "In reality an actinide's 5f bands are much changed by spin–orbit coupling and by correlation, which are left out, so the figures for any edge that is made of them are only a rough guide.", "Coordinates of k are in the reciprocal axes of the conventional cell.", "The remaining notes are on the crystal's structure and ground state.", "Where empty 5f levels set the gap, that in r²SCAN+rVV10 can be far narrower than a hybrid functional's, and we haven't tested it against measurement.", "With spin–orbit coupling a gap in r²SCAN+rVV10 is usually too narrow, so it needn't be nearer the real one than the gap without."], "caution": "Some of these results are doubtful; see the notes after them.", "structure": {"cell": {"a": 5.454, "b": 8.146, "c": 21.181, "beta": 102.82}, "sites": [["Tl", "4e", 0.0789, 0.1718, 0.3523], ["Tl", "4e", 0.2809, 0.6069, 0.5512], ["U", "4e", 0.1027, 0.6792, 0.357], ["Te", "4e", 0.3185, 0.0696, 0.5514], ["Te", "4e", 0.4869, 0.5778, 0.7353], ["O", "4e", 0.0702, 0.1712, 0.7023], ["O", "4e", 0.121, 0.2499, 0.0694], ["O", "4e", 0.1717, 0.5114, 0.6814], ["O", "4e", 0.2768, 0.5335, 0.4178], ["O", "4e", 0.3267, 0.6025, 0.2865], ["O", "4e", 0.3843, 0.62, 0.888], ["O", "4e", 0.3976, 0.156, 0.4772], ["O", "4e", 0.4617, 0.2315, 0.8247]], "relaxed_in": "r²SCAN+rVV10", "starting_structure": "a measured one from the Crystallography Open Database"}, "values": {"electron_mass_mₑ": "over 50", "electron_masses_by_direction_mₑ": {"at 5° from a": "over 50", "along b": "over 50", "at 5° from the normal to the ab plane": "over 50"}, "electron_density_of_states_mass_mₑ": 30, "effective_density_of_conduction_states_at_300_K_per_cm3": 4.1e+21, "conduction_bottom_at": "zone-boundary point k = (0.5, 0, 0)", "distance_to_the_next_conduction_band_eV": 0.0, "hole_mass_mₑ": 3.4, "hole_masses_by_direction_mₑ": {"along a": 2.2, "along b": 2.9, "normal to the ab plane": 9.7}, "hole_density_of_states_mass_mₑ": 2.7, "effective_density_of_valence_states_at_300_K_per_cm3": 1.1e+20, "valence_top_at": "zone-boundary point k = (0.5, 0, 0)", "distance_to_the_next_valence_band_eV": 0.0}, "ground_state": {"method": "r²SCAN+rVV10", "program": "dft", "energy_above_hull_meV_per_atom": 0, "magnetic_order": "none"}, "notes_on_the_results": {"notes": ["Electrons, whose edge lies at the zone-boundary point k = (0.5, 0, 0): 190 mₑ at 5° from a, 260 along b and 470 at 5° from the normal to the ab plane, with a harmonic mean of 270. Their density-of-states mass, with all bands and valleys, is 30.0 mₑ. At the edge's own wavevector, the next band lies 0.01 eV higher. Among the states within 0.1 eV of the edge, that vertical distance falls to zero.", "With spin–orbit coupling the conduction bottom is at Γ, so the electrons' masses may differ from these.", "The remaining notes are on the crystal's structure and ground state.", "The ground state's band edges weren't searched for again with spin–orbit coupling, so its gap with that may be too wide."], "on_the_method": {"known_error": "We have no test on bands as narrow as its electrons' and holes', whose masses depend strongly on the functional, and whose real carriers often hop as small polarons."}}, "run_times": {"this_property": ["r²SCAN+rVV10 single point with band energies, 5 runs (52 atoms, 12 k-points): from 27 s (bands at 24 k-points) to 6.3 min (bands at 320 k-points) on 16 vCPUs (Intel Xeon), summing to 16 min.", "BoltzTraP2, band interpolation and Boltzmann transport (52 atoms, 18 bands, 299 irreducible k-points): 4 s on 4 vCPUs (AMD EPYC).", "Together these used 4.3 vCPU-hours."]}}